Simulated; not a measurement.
{"formula": "La3Au2Al4", "space_group": "C2/m", "property": "Bader charges", "method": {"name": "r²SCAN, with Bader's analysis of the density", "program": "our DFT code", "known_error": "In our tests on over 100 crystals, our DFT code's and VASP's mean charges of an element differed by 0.01 e in the median, and by about 0.3 e at most, in perchlorates, where our DFT code's match a calculation with all the electrons."}, "notes": ["Sites are numbered by element in the order of the structure's list, and are given only where an element's atoms differ by 0.05 e or more.", "A Bader charge is not an oxidation state: in a salt it's usually smaller, and in an alloy it also counts how the atoms share the space.", "Our own script averages the atoms' charges, and gives any maximum of the density on a bond between two like atoms of a non-metal or metalloid to those atoms.", "Electrons between the atoms, as in an electride, count as an atom's unless the density has a maximum there.", "The values leave out spin–orbit coupling."], "caution": "The crystal's structure or ground state is in some doubt; see the notes after the results.", "structure": {"cell": {"a": 11.84, "b": 4.41, "c": 9.068, "beta": 111.72}, "sites": [["La", "2a", 0, 0, 0], ["La", "4i", 0.3964, 0, 0.3224], ["Au", "4i", 0.3354, 0, 0.7005], ["Al", "4i", 0.1447, 0, 0.4276], ["Al", "4i", 0.2693, 0, 0.935]], "relaxed_in": "r²SCAN", "starting_structure": "a calculated one from the Alexandria database"}, "values": {"mean_charges_e": {"La": 1.36, "Au": -2.76, "Al": 0.36}, "charges_of_unlike_sites_e": {"La1": 1.5, "La2": 1.3, "Al1": 0.9, "Al2": -0.19}, "mean_basin_volumes_Å3": {"La": 24.6, "Au": 35.7, "Al": 18.7}}, "ground_state": {"method": "r²SCAN", "program": "our DFT code", "energy_above_hull_meV_per_atom": 62, "magnetic_order": "none"}, "notes_on_the_results": {"notes": ["The remaining notes are on the crystal's structure and ground state.", "The crystal's relaxation moved far from the starting structure.", "Started from a learned potential's guess instead, DFT relaxes the crystal into another form, with space group C2/m and 24.13 Å³ per atom, which is 35 meV per atom lower, and which the energy above the hull doesn't count."]}, "run_times": {"this_property": ["Our DFT code, r²SCAN single point with Bader charges (9 atoms, 480 k-points): 16 s on 16 vCPUs (AMD EPYC)."]}}